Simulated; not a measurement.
{"formula": "Sc4InAlN2", "space_group": "P-6m2", "property": "electric field gradients and quadrupole couplings", "method": {"name": "r²SCAN", "program": "dft", "known_error": "In our tests on 74 crystals, 83 quadrupole couplings of various elements lay typically 10% from the measured ones, and within 25% four times in five, though small ones can be far off."}, "notes": ["The gradients are for atoms at rest. Vzz is the tensor's principal value of largest size. A coupling is the size of eQVzz/h, for the isotope's tabulated quadrupole moment Q (Stone, IAEA, INDC(NDS)-0833, 2021). A site's number counts its element's sites in the structure's order.", "Spin–orbit coupling is left out, which can move the gradients at and beside In. In our tests it moved some heavy elements' by next to nothing, and Bi's in Bi₂Se₃ by over half."], "caution": "Some of these results are doubtful; see the notes after them.", "values": {"sites": {"Sc1": {"Vzz_1e21_V_per_m2": 0.65, "asymmetry": 0.0, "isotope": "45Sc", "quadrupole_coupling_size_MHz": 3.48, "highest_NQR_line_MHz": 0.746}, "Sc2": {"Vzz_1e21_V_per_m2": 1.25, "asymmetry": 0.0, "isotope": "45Sc", "quadrupole_coupling_size_MHz": 6.63, "highest_NQR_line_MHz": 1.42}, "In": {"Vzz_1e21_V_per_m2": -28.7, "asymmetry": 0.0, "isotope": "115In", "quadrupole_coupling_size_MHz": 535, "highest_NQR_line_MHz": 89.2}, "Al": {"Vzz_1e21_V_per_m2": -5.43, "asymmetry": 0.0, "Vzz_axis": "along c", "isotope": "27Al", "quadrupole_coupling_size_MHz": 19.3, "highest_NQR_line_MHz": 5.78}, "N": {"Vzz_1e21_V_per_m2": 0.35, "asymmetry": 0.0, "isotope": "14N", "quadrupole_coupling_size_MHz": 0.173, "highest_NQR_line_MHz": 0.13}}}, "structure": {"cell": {"a": 3.237, "c": 14.665}, "sites": [["Sc", "2g", 0, 0, 0.3378], ["Sc", "2h", "1/3", "2/3", 0.1724], ["In", "1a", 0, 0, 0], ["Al", "1d", "1/3", "2/3", 0.5], ["N", "2i", "2/3", "1/3", 0.2531]], "relaxed_in": "r²SCAN", "starting_structure": "a calculated one from the Open Quantum Materials Database"}, "ground_state": {"method": "r²SCAN", "program": "dft", "energy_above_hull_meV_per_atom": 100, "magnetic_order": "none"}, "notes_on_the_results": {"notes": ["By Löwdin's projections, Al's p orbital along the axis of Vzz holds 1.14 electrons, and the two across it 0.66 each on average. These counts move charge from anions to cations, so they compare only between sites with like neighbours, and to about 0.03 electron. In our tests such counts followed large changes of a gradient, but not always those of about 10%.", "At Sc1, Sc2, In and N, a coarser mesh of k-points may change the gradient by up to a quarter, or by 0.04 × 10²¹ V/m² where it is small."]}, "run_times": {"this_property": ["r²SCAN single point with electric field gradients (8 atoms, 3,750 k-points): 15 s on 16 vCPUs (Intel Xeon).", "r²SCAN single point with electric field gradients (8 atoms, 2,000 k-points): 34 s on 4 vCPUs (Intel Xeon).", "r²SCAN single point (8 atoms, 900 k-points): 28 s on 4 vCPUs (Intel Xeon).", "Together these used 8.1 vCPU-minutes."]}}